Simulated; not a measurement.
{"formula": "CrSiTe3", "space_group": "R-3", "property": "electric field gradients and quadrupole couplings", "method": {"name": "r²SCAN+rVV10", "program": "dft", "known_error": "In our tests on 74 crystals, none a known magnet or with a U, 83 quadrupole couplings lay typically 10% from the measured ones, but small ones can be far off, and in four salts with nearly degenerate d orbitals Fe's Mössbauer splittings were mostly 1.6 to 3 times too large."}, "notes": ["The gradients are for atoms at rest. Vzz is the tensor's principal value of largest size. A coupling is the size of eQVzz/h, for the isotope's tabulated quadrupole moment Q (Stone, IAEA, INDC(NDS)-0833, 2021).", "Spin–orbit coupling is left out, which can move the gradients at and beside Te. In our tests it moved some heavy elements' by next to nothing, and Bi's in Bi₂Se₃ by over half.", "The gradients are those of the magnetic state, whose order, uneven filling of the orbitals or slight distortion can give a site a gradient or an asymmetry that the structure's symmetry forbids. Where it makes a site's atoms differ, the largest is given. An NQR line leaves out the hyperfine field of that order, which would split it.", "The remaining notes are on the crystal's structure and ground state.", "Without a U, the gap in r²SCAN+rVV10 of a compound with moments on an open d shell can be several times too narrow.", "With spin–orbit coupling a gap in r²SCAN+rVV10 is usually too narrow, so it needn't be nearer the real one than the gap without.", "r²SCAN+rVV10 can choose the wrong magnetic order, or give one to a crystal that really has none."], "structure": {"cell": {"a": 6.81, "c": 20.848}, "sites": [["Cr", "6c", 0, 0, 0.166], ["Si", "6c", 0, 0, 0.4455], ["Te", "18f", 0.0023, 0.3612, 0.4174]], "relaxed_in": "r²SCAN+rVV10", "starting_structure": "a calculated one from the Materials Project"}, "values": {"sites": {"Cr": {"Vzz_1e21_V_per_m2": -0.006, "asymmetry": 0.0, "Vzz_axis": "along c", "isotope": "53Cr", "quadrupole_coupling_size_MHz": 0.022, "highest_NQR_line_MHz": 0.011}, "Si": {"Vzz_1e21_V_per_m2": -3.07, "asymmetry": 0.0}, "Te": {"Vzz_1e21_V_per_m2": 36.2, "asymmetry": 0.31}}}, "ground_state": {"method": "r²SCAN+rVV10", "program": "dft", "energy_above_hull_meV_per_atom": 0, "magnetic_order": "ferromagnetic"}, "notes_on_the_results": {"notes": ["By Löwdin's projections, Cr's d orbitals hold 4.82 electrons, and dxy + dx²−y² − (dxz + dyz)/2 − dz² is +0.01, with z along the axis of Vzz. These counts move charge from anions to cations, so they compare only between sites with like neighbours, and to about 0.03 electron. A positive imbalance makes Vzz more positive, but uneven p orbitals, which aren't counted, often outweigh it."]}, "run_times": {"this_property": ["r²SCAN+rVV10 single point with electric field gradients (10 atoms, 196 k-points, spin-polarised): 15 s on 16 vCPUs (AMD EPYC).", "r²SCAN+rVV10 single point (10 atoms, 196 k-points, spin-polarised): 32 s on 16 vCPUs (AMD EPYC).", "Together these used 13 vCPU-minutes."]}}